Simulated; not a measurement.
{"material": "MgNiSb", "structure_type": "space group F-43m", "space_group": "F-43m (216)", "method": "Plane-wave PAW DFT, on a perfect, fully ordered crystal. r²SCAN, PBEsol and RPBE each relaxed it at 0 K within its space group, and searched its primitive cell for a lower electronic or magnetic state. Each keeps its own lattice. The main method is r²SCAN, whose lattice and moments any further method takes, with no such search. Spin–orbit coupling is left out unless it's named. Each film or square line is a flawless single crystal at 295 K, with the bulk's bands, and with walls that are assumed to scatter every electron diffusely. Grain boundaries, liners, surface states and confinement are left out, so the narrowest widths only show that model's limit. It's solved in the relaxation-time approximation, in which each state takes the transport time of the nearest patch of the Fermi surface in the bulk's full Boltzmann solution for scattering by phonons. A mean is over 192 evenly spread orientations, as for long grains in series.", "lab_check": "This model passed its lab check on elemental metals' films. With diffuse faces the main method differed from 16 measured rises in resistivity of thin single-crystal films, of 6 elemental metals and nearly all from one laboratory, by 39% on average (12 too low), where our limit for passing is 50%, and gave about half of the one magnet's. It differed from 12 less certain values by a factor of 1.5 on average. An earlier study of this model missed a stricter limit on more films. Lines are unchecked. No compound has a firm check.", "conventional_cell_by_method": {"r²SCAN": {"a_A": 6.0334}, "PBEsol": {"a_A": 6.01}, "RPBE": {"a_A": 6.1499}}, "primitive_cell_in_r²SCAN": {"vectors_A": [[0.0, 3.0167, 3.0167], [3.0167, 0.0, 3.0167], [3.0167, 3.0167, 0.0]], "fractional_sites": [["Mg", 0.0, 0.0, 0.0], ["Ni", 0.25, 0.25, 0.25], ["Sb", 0.5, 0.5, 0.5]]}, "largest_difference_from_a_fuller_solution_on_the_Cartesian_axes_at_5_to_20_nm_percent": {"r²SCAN": 0.7, "PBEsol": 0.7, "RPBE": 0.8, "r²SCAN with spin–orbit coupling": 0.4}, "widths_nm": [2, 3, 4, 5, 7, 10, 15, 20, 30, 50], "mean_resistivity_uohm_cm": {"r²SCAN": {"bulk": 8.57, "film": [31.2, 24.5, 20.8, 18.6, 15.9, 13.7, 12.0, 11.1, 10.2, 9.5], "line": [59.6, 42.9, 34.4, 29.3, 23.4, 18.9, 15.3, 13.6, 11.8, 10.4]}, "PBEsol": {"bulk": 7.96, "film": [29.9, 23.4, 19.9, 17.7, 15.1, 13.0, 11.3, 10.4, 9.55, 8.87], "line": [57.8, 41.5, 33.2, 28.2, 22.4, 18.0, 14.6, 12.8, 11.1, 9.78]}, "RPBE": {"bulk": 9.83, "film": [33.3, 26.2, 22.5, 20.1, 17.3, 15.1, 13.3, 12.4, 11.5, 10.8], "line": [62.3, 45.0, 36.3, 31.0, 24.9, 20.3, 16.7, 14.9, 13.1, 11.7]}, "r²SCAN with spin–orbit coupling": {"bulk": 8.92, "film": [32.4, 25.3, 21.6, 19.2, 16.4, 14.2, 12.4, 11.5, 10.6, 9.88], "line": [61.5, 44.3, 35.5, 30.2, 24.1, 19.5, 15.9, 14.1, 12.2, 10.8]}}, "least_and_most_of_the_orientations_tried_in_r²SCAN_uohm_cm": {"film": {"5 nm": [15.9, 21.0], "10 nm": [12.6, 14.6], "20 nm": [10.6, 11.4]}, "line": {"5 nm": [23.6, 32.0], "10 nm": [16.6, 20.0], "20 nm": [12.7, 14.0]}}, "by_top_face_in_r²SCAN_uohm_cm": {"(001), with the current along [110]": {"film": {"5 nm": 18.5, "10 nm": 14.0, "20 nm": 11.3}, "line": {"5 nm": 31.4, "10 nm": 19.6, "20 nm": 13.7}}, "(001), with the current at right angles to [110]": {"film": {"5 nm": 18.5, "10 nm": 14.0, "20 nm": 11.3}, "line": {"5 nm": 31.4, "10 nm": 19.6, "20 nm": 13.7}}, "(110), with the current along [1-10]": {"film": {"5 nm": 15.9, "10 nm": 12.6, "20 nm": 10.6}, "line": {"5 nm": 31.4, "10 nm": 19.6, "20 nm": 13.7}}, "(110), with the current at right angles to [1-10]": {"film": {"5 nm": 16.1, "10 nm": 12.8, "20 nm": 10.8}, "line": {"5 nm": 26.6, "10 nm": 18.1, "20 nm": 13.4}}, "(111), with the current along [10-1]": {"film": {"5 nm": 20.9, "10 nm": 14.6, "20 nm": 11.3}, "line": {"5 nm": 32.0, "10 nm": 20.0, "20 nm": 14.0}}, "(111), with the current at right angles to [10-1]": {"film": {"5 nm": 20.9, "10 nm": 14.6, "20 nm": 11.3}, "line": {"5 nm": 29.3, "10 nm": 18.7, "20 nm": 13.5}}}, "mean_resistivity_of_a_10_nm_line": {"range_across_methods_as_percent_of_their_mean": 12.0, "over_copper's_in_the_same_functional": {"r²SCAN": 2.32, "PBEsol": 2.24, "RPBE": 2.34, "r²SCAN with spin–orbit coupling": 2.4}}, "mean_resistivity_of_a_5_nm_line": {"range_across_methods_as_percent_of_their_mean": 9.6, "over_copper's_in_the_same_functional": {"r²SCAN": 2.02, "PBEsol": 1.96, "RPBE": 2.01, "r²SCAN with spin–orbit coupling": 2.08}}, "run_times": ["r²SCAN relaxation of the crystal, with a search for lower electronic states, in the DFT code (3 atoms): 18 s on 32 vCPUs (AMD EPYC).", "PBEsol relaxation of the crystal, with a search for lower electronic states, in the DFT code (3 atoms): 41 s on 32 vCPUs (Intel Xeon).", "RPBE relaxation of the crystal, with a search for lower electronic states, in the DFT code (3 atoms): 33 s on 32 vCPUs (AMD EPYC 9755).", "r²SCAN phonons and phonon-limited resistivity, in the DFT code (3 atoms): 394 s on 32 vCPUs (AMD EPYC).", "PBEsol phonons and phonon-limited resistivity, in the DFT code (3 atoms): 152 s on 32 vCPUs (Intel Xeon).", "RPBE phonons and phonon-limited resistivity, in the DFT code (3 atoms): 205 s on 32 vCPUs (AMD EPYC).", "r²SCAN with spin–orbit coupling phonons and phonon-limited resistivity, in the DFT code (3 atoms): 584 s on 32 vCPUs (AMD EPYC)."]}